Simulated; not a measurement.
{"material": "amorphous SiO₂/largely crystalline HfO₂ with an oxide layer of 75% W and 25% Lu", "family": "dipole layers between amorphous silica and largely crystalline hafnia", "design": {"dopant": "Lu", "codopant": "W", "share": 75}, "added_cations_1e14_per_cm2": {"Lu": 1.81, "W": 5.44}, "method": "Learned potentials made this structure. NEP89 quenched the two films, and PET-MAD relaxed them, and then, with every mass set to 25 u, melted the middle of the stack at 5000 K, held it at 3200 K for 4.5 ps, cooled it to 1400 K in 9 ps and then to 100 K, and relaxed it. r²SCAN at 500 eV (PAW, Γ point, dipole correction) then relaxed it for up to 12 steps, towards 0.12 eV/Å. Atoms tagged 0 stayed where the potentials put them, and those tagged 2 moved as one body. The undoped stacks' and crystalline oxides' values were calculated beforehand in the DFT code, with the same PAW files. A threshold shift is the vacuum step of a blank, which is the same stack with a layer of HfO₂, less this stack's.", "check_against_measurements": "This method missed its check: for six elements, differences between mean shifts were 0.32 V off, where 0.25 was allowed and predicting no change gives 0.44. That supports a large change's direction, and not its size. The other quantities are unchecked. No measured shift was compared for Lu. No measured shift was compared for W.", "limits": "There is no silicon channel, gate metal or fixed charge, and the layer was put at the interface by hand. The potentials have no explicit long-range electrostatics. PET-MAD's energies favour large dipoles more than r²SCAN's do, so it probably exaggerates differences between layers. The slab's free faces can set its gap. The melt's height is fixed by an assumed volume for each oxide, which the added thickness mostly repeats.", "note": "This is one small glass. Its step scatters from glass to glass by 0.6 to 1.2 V, depending on the layer, so only the mean of many is a prediction. A state's shares are as the DFT code divides it among the atoms, and another division would give other shares.", "zero_of_the_shifts": "The blank only adds HfO₂ to HfO₂, which should shift nothing, yet its vacuum step lies 0.26 ± 0.05 V from that of the stack with no layer, for an unknown cause. So the zero of these shifts is unsure by about that much, and those from the blank were mostly more negative than the measured ones. This layer's mean shift is negative from the blank and positive from the stack with no layer, so the calculation doesn't show which way it moves a threshold.", "threshold_shift_of_all_cells_V": {"mean": -0.038, "standard_error": 0.074, "cells": 126, "mean_from_the_stack_with_no_layer": 0.243}, "r2SCAN": {"vacuum_step_hafnia_less_silica_eV": -1.952, "slab_gap_eV": 2.761, "highest_filled_state_shares": {"O": 0.92, "Si": 0.03, "Hf": 0.0, "W": 0.01, "Lu": 0.04}, "lowest_empty_state_shares": {"O": 0.37, "Si": 0.0, "Hf": 0.08, "W": 0.54, "Lu": 0.01}, "threshold_shift_V": 0.925, "largest_force_left_eV_per_angstrom": 0.076, "dopants": {"Lu": {"effective_coordination_number": 5.1, "oxygen_bond_angstrom": 2.176, "share_of_its_oxygens_on_Si": 0.27, "share_of_its_oxygens_on_Hf": 0.45}, "W": {"effective_coordination_number": 4.51, "oxygen_bond_angstrom": 1.831, "share_of_its_oxygens_on_Si": 0.19, "share_of_its_oxygens_on_Hf": 0.5}}, "Si_O_Si_bridges": 44, "oxygens_on_one_Si": 8, "O_O_bonds": 0}, "structure_from_the_learned_potentials": {"cell_angstrom": [10.5, 10.5, 30.0], "elements": "O Si O Si O O O O O O Si O Si O O O O Si O Si O O O Si O O Si O O O O Si Si Si O O Si O Si O O O O O O O Si Si Si O Si O Si Si O Si O O O O Si O Si Si O O O O O O Si O O Hf O O O O O O O Hf O O Hf O O Hf Hf Hf Hf O O O O O Hf O O O O O Hf O Hf Hf Hf O Hf O Hf Hf O O O Hf O Hf Hf O O O O Hf O O O O O O Hf O O Hf O O Hf O O Hf Hf O O O O W O W O O O O Lu O O O W O O W O O Lu W W O O O O O O O O", "tags": "10001100010110110101101110011001111100011100111000100111100001000000010011211212221112221112221121211221212112211211211221221222211222112112221111111111111111111111111111111", "positions_angstrom": [[1.435, 3.742, 9.724], [8.499, 0.38, 6.335], [6.005, 5.307, 7.927], [9.253, 5.872, 6.87], [5.695, 2.329, 11.42], [7.09, 3.551, 9.577], [2.183, 1.842, 8.116], [8.112, 10.235, 7.778], [0.698, 2.908, 6.196], [6.181, 8.934, 9.073], [9.8, 2.844, 7.043], [9.527, 5.627, 10.722], [0.998, 2.232, 9.239], [5.594, 0.103, 7.309], [3.157, 3.494, 11.807], [8.514, 2.31, 11.22], [1.512, 9.627, 7.784], [6.292, 7.922, 10.314], [10.091, 1.973, 8.379], [8.841, 6.752, 9.768], [4.61, 4.202, 9.907], [7.318, 10.379, 5.323], [6.78, 0.922, 9.669], [4.731, 3.642, 11.439], [6.999, 8.794, 11.493], [7.854, 5.862, 6.038], [1.434, 7.113, 6.021], [9.159, 10.455, 11.167], [2.716, 8.302, 9.785], [1.994, 0.681, 5.755], [9.397, 4.352, 7.409], [8.615, 9.028, 11.553], [9.802, 1.352, 11.604], [1.958, 4.4, 11.124], [8.971, 8.754, 13.077], [7.804, 7.397, 15.166], [5.011, 2.874, 6.12], [5.503, 6.865, 5.82], [4.252, 7.87, 5.828], [7.239, 6.655, 9.987], [9.937, 6.458, 13.416], [0.649, 1.515, 10.659], [9.069, 6.907, 8.134], [4.816, 9.271, 5.112], [9.35, 8.132, 10.423], [2.55, 5.898, 10.844], [5.875, 4.052, 14.0], [2.5, 8.381, 8.176], [2.096, 2.129, 6.511], [8.59, 2.023, 6.313], [3.299, 7.318, 10.953], [5.71, 4.23, 5.539], [5.738, 3.947, 8.804], [9.812, 5.246, 12.312], [6.645, 2.692, 14.237], [7.08, 2.242, 10.527], [0.779, 4.516, 12.216], [1.685, 7.072, 7.64], [0.053, 6.23, 5.902], [9.991, 10.393, 6.029], [1.025, 9.971, 6.254], [5.512, 4.598, 12.507], [6.66, 10.376, 8.491], [6.28, 5.552, 6.326], [3.852, 8.416, 7.295], [5.303, 1.534, 5.238], [3.381, 3.003, 6.086], [5.571, 2.79, 7.665], [1.128, 8.597, 5.426], [10.035, 1.559, 13.161], [5.718, 0.02, 5.686], [2.946, 6.941, 5.335], [4.588, 10.424, 17.393], [9.626, 0.048, 17.062], [6.373, 9.17, 23.068], [6.328, 10.489, 19.13], [8.711, 4.323, 12.98], [6.37, 3.924, 23.069], [2.506, 6.914, 15.774], [8.123, 3.598, 24.88], [8.123, 8.849, 24.881], [4.621, 5.038, 23.363], [3.091, 1.613, 15.29], [1.466, 7.851, 20.987], [9.945, 1.431, 20.755], [9.872, 9.172, 23.065], [1.129, 1.155, 24.828], [8.121, 10.287, 23.355], [2.731, 1.569, 20.824], [4.479, 9.61, 19.316], [6.174, 1.268, 17.476], [9.875, 1.197, 22.874], [4.623, 1.155, 24.827], [2.869, 3.925, 23.07], [8.567, 5.614, 18.253], [4.326, 4.028, 14.609], [4.623, 10.286, 23.356], [4.889, 7.884, 20.372], [1.12, 3.596, 24.888], [8.16, 0.067, 21.251], [2.812, 8.18, 18.817], [6.372, 6.448, 22.878], [2.871, 7.702, 24.46], [8.456, 9.005, 17.645], [2.871, 2.449, 24.455], [4.305, 4.17, 18.765], [9.872, 2.451, 24.456], [10.286, 7.117, 16.18], [1.363, 7.066, 17.421], [1.117, 8.849, 24.882], [1.122, 5.036, 23.362], [1.083, 9.254, 19.635], [4.63, 0.17, 21.104], [2.874, 1.202, 22.868], [8.262, 2.576, 20.915], [3.11, 6.857, 20.618], [4.618, 3.596, 24.884], [7.98, 4.032, 19.486], [6.284, 6.352, 20.814], [9.875, 3.921, 23.069], [8.115, 1.159, 24.825], [1.087, 0.049, 21.256], [1.128, 6.408, 24.832], [1.121, 10.288, 23.355], [10.308, 7.591, 18.936], [2.876, 6.452, 22.875], [2.87, 9.176, 23.073], [9.871, 6.447, 22.878], [8.124, 6.407, 24.833], [1.082, 2.604, 20.772], [6.656, 1.196, 20.754], [6.37, 1.198, 22.869], [4.623, 8.845, 24.881], [6.373, 7.699, 24.46], [2.919, 5.56, 19.146], [7.934, 5.182, 21.144], [9.872, 7.704, 24.457], [4.551, 5.412, 21.288], [4.144, 2.766, 20.144], [6.37, 2.45, 24.453], [8.124, 5.037, 23.36], [4.622, 6.405, 24.837], [0.759, 5.151, 17.728], [4.729, 5.54, 16.896], [6.667, 7.283, 17.506], [2.74, 8.056, 14.347], [6.595, 5.199, 14.93], [8.506, 7.427, 18.494], [4.886, 7.27, 10.727], [4.879, 2.873, 17.087], [3.124, 9.604, 15.05], [3.182, 7.827, 12.53], [2.509, 0.205, 16.864], [7.958, 1.134, 16.648], [9.657, 9.563, 15.356], [2.676, 0.224, 19.233], [5.924, 6.541, 16.019], [1.049, 8.293, 14.085], [2.533, 3.177, 17.696], [0.384, 3.442, 17.273], [6.13, 5.016, 19.257], [1.002, 9.261, 17.405], [8.758, 2.762, 14.26], [3.273, 3.233, 15.857], [9.436, 7.838, 14.64], [10.06, 0.181, 19.16], [1.67, 3.926, 15.537], [4.893, 7.561, 15.03], [7.681, 7.727, 20.02], [6.705, 2.473, 18.997], [9.633, 3.637, 16.059], [0.649, 1.527, 16.895], [9.776, 3.091, 18.72]]}, "structure_after_r2SCAN": {"cell_angstrom": [10.5, 10.5, 30.0], "elements": "O Si O Si O O O O O O Si O Si O O O O Si O Si O O O Si O O Si O O O O Si Si Si O O Si O Si O O O O O O O Si Si Si O Si O Si Si O Si O O O O Si O Si Si O O O O O O Si O O Hf O O O O O O O Hf O O Hf O O Hf Hf Hf Hf O O O O O Hf O O O O O Hf O Hf Hf Hf O Hf O Hf Hf O O O Hf O Hf Hf O O O O Hf O O O O O O Hf O O Hf O O Hf O O Hf Hf O O O O W O W O O O O Lu O O O W O O W O O Lu W W O O O O O O O O", "tags": "10001100010110110101101110011001111100011100111000100111100001000000010011211212221112221112221121211221212112211211211221221222211222112112221111111111111111111111111111111", "positions_angstrom": [[1.454, 3.74, 9.738], [8.499, 0.38, 6.335], [6.005, 5.307, 7.927], [9.253, 5.872, 6.87], [5.65, 2.316, 11.464], [7.066, 3.526, 9.614], [2.183, 1.842, 8.116], [8.112, 10.235, 7.778], [0.698, 2.908, 6.196], [6.228, 8.902, 9.025], [9.8, 2.844, 7.043], [9.521, 5.487, 10.651], [1.001, 2.24, 9.234], [5.594, 0.103, 7.309], [3.169, 3.547, 11.847], [8.426, 2.214, 11.304], [1.512, 9.627, 7.784], [6.334, 7.871, 10.245], [10.091, 1.973, 8.379], [8.874, 6.671, 9.752], [4.584, 4.17, 9.885], [7.318, 10.379, 5.323], [6.704, 0.902, 9.688], [4.731, 3.659, 11.428], [7.054, 8.736, 11.427], [7.854, 5.862, 6.038], [1.434, 7.113, 6.021], [9.181, 10.419, 10.906], [2.732, 8.321, 9.777], [1.994, 0.681, 5.755], [9.397, 4.352, 7.409], [8.662, 9.02, 11.44], [9.773, 1.273, 11.539], [1.965, 4.422, 11.131], [9.046, 8.945, 12.98], [7.91, 7.628, 15.121], [5.011, 2.874, 6.12], [5.503, 6.865, 5.82], [4.252, 7.87, 5.828], [7.277, 6.599, 9.962], [9.803, 6.523, 13.266], [0.639, 1.532, 10.653], [9.069, 6.907, 8.134], [4.816, 9.271, 5.112], [9.435, 8.002, 10.463], [2.561, 5.913, 10.825], [5.909, 4.314, 13.942], [2.5, 8.381, 8.176], [2.096, 2.129, 6.511], [8.59, 2.023, 6.313], [3.358, 7.302, 10.876], [5.71, 4.23, 5.539], [5.738, 3.947, 8.804], [9.788, 5.214, 12.264], [6.527, 2.909, 14.375], [7.019, 2.21, 10.553], [0.793, 4.565, 12.228], [1.685, 7.072, 7.64], [0.053, 6.23, 5.902], [9.991, 10.393, 6.029], [1.025, 9.971, 6.254], [5.596, 4.664, 12.385], [6.66, 10.376, 8.491], [6.28, 5.552, 6.326], [3.852, 8.416, 7.295], [5.303, 1.534, 5.238], [3.381, 3.003, 6.086], [5.571, 2.79, 7.665], [1.128, 8.597, 5.426], [9.998, 1.413, 13.106], [5.718, 0.02, 5.686], [2.946, 6.941, 5.335], [4.71, 10.737, 17.022], [9.773, 0.271, 16.758], [6.48, 9.504, 22.708], [6.437, 10.831, 18.742], [8.724, 4.27, 12.959], [6.478, 4.258, 22.71], [2.645, 7.075, 15.644], [8.231, 3.931, 24.52], [8.23, 9.183, 24.521], [4.728, 5.372, 23.003], [3.288, 1.888, 15.03], [1.594, 8.211, 20.688], [10.064, 1.807, 20.385], [9.979, 9.506, 22.705], [1.237, 1.489, 24.468], [8.229, 10.62, 22.995], [2.86, 1.887, 20.467], [4.627, 9.926, 18.961], [6.286, 1.596, 17.055], [9.982, 1.531, 22.514], [4.731, 1.489, 24.467], [2.976, 4.259, 22.71], [8.631, 5.936, 17.942], [4.335, 4.471, 14.484], [4.73, 10.619, 22.996], [5.031, 8.213, 20.051], [1.227, 3.929, 24.528], [8.263, 0.395, 20.887], [2.952, 8.508, 18.53], [6.479, 6.782, 22.518], [2.979, 8.035, 24.1], [8.57, 9.302, 17.417], [2.978, 2.782, 24.095], [4.366, 4.531, 18.503], [9.98, 2.785, 24.096], [10.444, 7.298, 15.99], [1.516, 7.248, 17.284], [1.225, 9.182, 24.522], [1.229, 5.37, 23.003], [1.197, 9.594, 19.325], [4.751, 0.476, 20.751], [2.982, 1.536, 22.508], [8.34, 2.905, 20.619], [3.232, 7.222, 20.303], [4.725, 3.929, 24.524], [8.094, 4.324, 19.161], [6.401, 6.661, 20.457], [9.982, 4.254, 22.709], [8.222, 1.492, 24.465], [1.204, 0.411, 20.911], [1.235, 6.742, 24.472], [1.228, 10.622, 22.995], [10.429, 7.857, 18.71], [2.984, 6.785, 22.516], [2.978, 9.51, 22.713], [9.979, 6.781, 22.518], [8.231, 6.741, 24.474], [1.233, 2.951, 20.445], [6.77, 1.515, 20.377], [6.477, 1.532, 22.509], [4.73, 9.179, 24.521], [6.48, 8.033, 24.1], [2.919, 5.949, 18.794], [8.05, 5.501, 20.809], [9.98, 8.038, 24.097], [4.63, 5.731, 20.902], [4.311, 3.075, 19.846], [6.477, 2.784, 24.093], [8.231, 5.371, 23.0], [4.729, 6.739, 24.478], [0.756, 5.373, 17.467], [4.876, 5.88, 16.736], [6.703, 7.659, 17.39], [2.821, 8.17, 14.182], [6.666, 5.516, 14.74], [8.629, 7.735, 18.27], [4.924, 7.195, 10.591], [4.919, 3.201, 16.878], [3.04, 9.806, 14.741], [3.351, 7.866, 12.427], [2.614, 0.448, 16.541], [8.098, 1.358, 16.22], [9.862, 9.699, 15.136], [2.808, 0.544, 18.88], [6.059, 6.893, 15.852], [1.125, 8.221, 13.832], [2.593, 3.502, 17.464], [0.443, 3.674, 16.981], [6.234, 5.257, 18.972], [1.108, 9.514, 17.157], [8.678, 2.64, 14.189], [3.327, 3.508, 15.644], [9.552, 7.96, 14.484], [10.167, 0.485, 18.849], [1.673, 4.087, 15.289], [4.985, 7.895, 14.885], [7.854, 8.049, 19.823], [6.916, 2.745, 18.575], [9.636, 3.806, 15.821], [0.772, 1.768, 16.605], [9.887, 3.297, 18.491]]}, "run_times": ["melt and quench of 2 cells with the learned potential PET-MAD, 64 runs (173 atoms): 2,756 to 6,761 s each on 4 vCPUs (AMD EPYC, Intel Xeon).", "r²SCAN relaxation, 127 runs (173 atoms): 136 to 1,190 s each on 16 vCPUs (AMD EPYC, Intel Xeon).", "HSE06 single point, 4 runs (173 atoms): 491 to 932 s each on 16 vCPUs (AMD EPYC, Intel Xeon)."]}